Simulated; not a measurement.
{"formula": "Zr10Si7", "space_group": "P-31m", "property": "optical response and colour of a metal", "method": {"name": "r²SCAN", "program": "dft", "known_error": "In our tests on 21 metals, its reflectance near 633 nm missed the measured one by 4 percentage points in the median, but by 19 to 28 in copper, TiN and AuAl₂, and in an earlier test by 38 in VN."}, "notes": ["The spectrum is that of independent particles, without local fields or spin–orbit coupling. The free electrons' damping isn't calculated, but taken as 0.1 eV. The transitions between bands are smeared by 0.1 eV, and their lifetimes, which would smooth peaks and dips, are left out.", "A reflectance is a flat surface's at normal incidence, and the colour is that of its mirror reflection in daylight. They and ε are means over polarisations. The film is free-standing and has that mean ε, and the sunlight is AM1.5G. The sphere is far smaller than the wavelength, and a value for a range is a mean over photon energy.", "The lowest plasmon is taken as the first energy at which ε₁ rises through zero with an ε₂ under 2, or under 5 if that zero is sharp. The strongest peak of energy loss can lie far higher. Over 8 eV ε₁ often grazes zero, so the plasmon can be many eV wide, and another zero could have counted. Its energy hasn't been tested against measurement."], "structure": {"cell": {"a": 8.102, "c": 5.665}, "sites": [["Zr", "2c", "1/3", "2/3", 0], ["Zr", "2d", "1/3", "2/3", 0.5], ["Zr", "6k", 0.2639, 0, 0.2581], ["Si", "1a", 0, 0, 0], ["Si", "6k", 0.3893, 0, 0.7533]], "relaxed_in": "r²SCAN", "starting_structure": "a guess, made by putting other elements into another crystal's structure, and relaxing or resizing it with learned potentials"}, "values": {"unscreened_plasma_energy_of_free_electrons_eV": 2.51, "least_unscreened_plasma_energy_over_polarisations_eV": 1.78, "polarisation_of_plasmon_and_onset": "along c", "lowest_plasmon_eV": 17.52, "interband_onset_eV": null, "reflectance_percent": {"450 nm": 45, "550 nm": 47, "633 nm": 48, "650 nm": 48}, "permittivity_at_633_nm": {"ε1": 4.2, "ε2": 17}, "interband_ε2": {"0.5 eV": 74, "0.75 eV": 33, "1 eV": 28, "1.25 eV": 21, "1.5 eV": 22, "2 eV": 17, "3 eV": 14, "5 eV": 11}, "colour_CIELAB": {"L*": 74, "a*": 0, "b*": 2, "C*": 2}, "sunlight_absorbed_by_an_opaque_piece_percent": 48, "daylight_through_a_10_nm_film_percent": 27, "width_of_hyperbolic_range_eV": 0.0, "absorption_of_a_small_sphere_in_water_um2_per_um3": {"400 to 700 nm": 14, "700 to 1350 nm": 5.8}, "mean_interband_ε2_from_800_to_2500_nm": 31}, "ground_state": {"method": "r²SCAN", "program": "dft", "energy_above_hull_meV_per_atom": 77, "magnetic_order": "none"}, "notes_on_the_results": {"notes": ["The free electrons' plasma energy is 2.51 eV (1.8 across c and 3.5 along c). The plasmon is given for light polarised along c, where the crystal conducts best. That polarisation's ε₁ first rises through zero at 1.26 eV, but with an ε₂ of 17 that is too damped to count as a plasmon. The lowest zero that is sharp, or has little loss, is the plasmon at 17.52 eV.", "For light polarised along c, the ε₂ of the transitions between bands is already over 1 at 0.3 eV, the lowest energy that is looked at, so no onset is given. A clear window, in which it stays under 1 just above the plasmon, is looked for only where the plasmon lies under 5 eV.", "At 633 nm, depending on the polarisation, it reflects 47% across c and 50% along c, a contrast of 2 points by the unrounded values.", "The absorption of a small sphere of it in water has no strong, clear peak between 0.5 and 5 eV, but rises to 39 μm² per μm³ by 5 eV. The sphere's plasmon needs ε₁ near −3.5 and a small ε₂.", "From 0.72 eV to 1.26 eV, ε₁ is negative for one polarisation and positive for another, and that is the widest of several such stretches. But to count as hyperbolic it has to be larger in size than ε₂ in both, and no such range is 0.05 eV wide. Within that stretch it comes nearest at 0.92 eV, where ε is 7.1 + 32i across c and −15 + 26i along c."]}, "run_times": {"this_property": ["r²SCAN single point with independent-particle optics (17 atoms, 216 k-points, 144 empty bands): 52 min on 4 vCPUs (AMD EPYC)."]}}